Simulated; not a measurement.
{"film": "amorphous In–Ga–Zn oxide (In:Ga:Zn = 1:3:2)", "defect": "one added H", "series": "Added H atoms in amorphous In–Ga–Zn oxide (In:Ga:Zn = 1:3:2), from site to site", "method": "Plane-wave PAW DFT in our DFT code, at the one k-point (¼, ¼, ¼) and at the film's own fixed lattice. r²SCAN found the structures, with the middle of a smooth cutoff at 330 eV in the searches and then at 540 eV. HSE06, DD-PBE0 and HISS are single points at those structures, at 510 eV. DD-PBE0 has 1/ε∞ = 0.294 of exact exchange, by the film's calculated ε∞, and HISS is a double range-separated hybrid. An even number of electrons was relaxed without spin, and then tested for a lower magnetic state in r²SCAN, but in the hybrids only at saddles with a narrow gap. \"HSE06, relaxed\" is no single point, but has each structure converged again in HSE06. At each charge DFT relaxed starting structures about the site, and for a full shell that stayed there a learned potential proposed more. The lowest form at the site was taken, which needn't be the lowest in the cell. Where hops were searched, it then settled, step by step, into any lower minimum that it reaches with its electrons kept, either over less than 0.2 eV or, if that minimum is no hop away, by a way no higher than its lowest hop. Values are for the settled form unless they say otherwise. H was searched throughout one sphere, of radius 3.5 Å about an O, so its forms lie at different places. At +1 it's a hydroxyl. At −1 it was searched as H⁻ on metal, and separately as a hydroxyl beside two electrons that metals trap within 4.2 Å of the H, and a level takes the lower of those in each method unless it says otherwise. That second search mostly began by drawing two metals together as the O between them made way. It had no learned potential, hops or settling, so how fast its form arises is unknown, and charge 0 wasn't started from it. A hop moves an O or H by over 1.5 Å to another site, or changes what an H is bonded to. It keeps any trapped electrons at every minimum and saddle on its way, and in r²SCAN has a barrier back of at least 0.15 eV. Its barrier is r²SCAN's highest saddle over the start, with no zero-point energy or correction for images. Where it has several, those within 0.1 eV of that one were tested too, and some lower ones, as where its prefactor is large. Its rate adds the waiting time over any of them that lengthens the wait by a quarter or more in some method. An untested one may still be the slowest. A rate is along that one way, and counts no time in any minimum but the start. A hop's end may fall further. A single hop may be undone, so these aren't the activation energies of diffusion. Climbing-image nudged elastic bands (NEBs) ran towards the likeliest neighbouring minima. A saddle was sought at each hump, and any that converged was relaxed down both sides, until saddles, or NEBs with no hump, joined the two ends, or a few rounds had run. The lowest hops found are given, with each sort of end in turn. Rates are from harmonic transition-state theory with quantum modes and no thermal expansion, times Skodje and Truhlar's tunnelling factor for a parabolic barrier. A prefactor is one saddle's rate divided by exp(−barrier/kT), so it includes the zero-point energy, which the barrier leaves out. Every method's rate has r²SCAN's prefactor, in which any other mode within 15 cm⁻¹ of zero counts as 15. The modes are the whole cell's, at the lower cutoff. Structures and charges are r²SCAN's. In, Ga and Zn count as bonded to O within 2.65, 2.35 and 2.5 Å, and to H within 2.45, 2.2 and 2.25. A bond to O is broken or made if it passes that by 0.15 Å on both sides. Coordinates are in Å from the O, the vacant site, the H or the middle of two H.", "film's_making": "The film is modelled by 8 cubic, periodic and stoichiometric cells of 168 atoms, with no surface and no hydrogen of their own. A learned potential cooled each from a melt, at 10 K/ps from 1,900 to 700 K, at no pressure. r²SCAN relaxed the cells to zero pressure, though a cube keeps a shear stress of about 1 GPa, and aged them: it put a vacancy (neutral, and +2) or a proton at each O, or a hydride beside each metal atom, relaxed, undid that and relaxed again, and kept any form that was over 0.04 eV lower with no O–O or metal–metal bond. A wider search can still find lower ones. A sputtered or ALD film isn't made so, and its structure may differ.", "known_errors": "At 34 sites r²SCAN's search was repeated with twice the effort and another seed. Of their 50 lowest barriers, 37 stayed within 0.05 eV. The rest moved by a median of 24%, and three several-fold, mostly as the defect began in another form. At the full cutoff and with opposite finite differences, 12 hops' r²SCAN prefactors moved by 0.08 of a decade (root mean square; 20%), but the harmonic approximation itself wasn't tested. Converged again in cells eight times as large, in r²SCAN at the lower cutoff, 61 barriers moved by 0.10 eV (root mean square; 12% of their mean), and most where the defect rearranges the film widely. Nine more had saddles whose filled level lay over r²SCAN's conduction edge or within 0.3 eV of it, and at least four of those ionised. Even with their electrons kept at the defect, the nine fell by 25% on average (17% in HSE06 at those structures), and two by over 75%. At the same structures, 31 r²SCAN barriers differed in VASP by 0.05 eV (root mean square; 6%). Against the RPA at the same structures, 36 barriers of defects with H were on average 12% lower in r²SCAN, and 7 to 8% in HSE06 and DD-PBE0, while HISS's scattered by 12%. For 24 of bare vacancies, the root mean square difference was 5% in HSE06 and DD-PBE0, 10% in r²SCAN and 14% in HISS. ", "lab_check": "We found no measurement of single hops in a film, or of H⁻'s, so only H⁺'s long-range diffusion was tested. For H⁺ in crystalline In₂O₃, HSE06's diffusivity at 450 °C was 6 times the measured one, within our bar of 30 times, but its activation energy was 44% (0.21 eV) too high, which misses our bar of 25%. In amorphous InGaZnO₄, HSE06's diffusivity (a geometric mean of eight cells) was off from four measured ones by a factor of 12 (from the logarithms' root mean square), within the bar of 30, being about 12 times too low at 100 °C and 19 times too high at 400. Its activation energy was 54% (0.44 eV) over the slope through those four, which misses the bar of 25%, and the other methods' were 46 to 68% over. The search was widened after the first comparison, in which HSE06 had a factor of 14 and 61%. The four are from one study, by way of a later paper's figure, of films rich in H whose ratio we took to be 1:1:1, and don't lie on one line: deuterium's slope up to 200 °C is 0.89 eV, and H's from 300 °C is 1.29. In crystalline ZnO, where we set no bar as measured slopes disagree, HSE06's diffusivity at 300 °C was about 85 times two measured ones, which traps may lower. Models of films' anneals and transistors' drift that were built on like calculations have missed their tests against measurements.", "cell": {"atoms": "In12 Ga36 Zn24 O96", "side_Å": 12.78, "film's_density_g/cm³": 5.48}, "site": "cell 3, site 156, an O that was chosen at random, apart from its cell's others", "charges": [{"charge": "+1", "start": {"hydrogen_is": "a hydroxyl", "hydrogen": [{"nearest_O_Å": 0.981, "next_O_Å": 2.07, "between_those_O_Å": 3.04, "nearest_O's_metals": "Ga at 1.88 Å (4 O), Zn at 1.97 Å (4 O), Zn at 2.39 Å (5 O)", "Bader_charge_e": 0.62}]}, "search": "15 relaxations at neighbouring places, 32 NEBs and 36 saddles", "hops": [{"hop": "the proton moves to another O", "saddles_on_the_way": 1, "H_moves_Å": [1.07], "film's_change": {"furthest_move": "Zn by 0.55 Å", "move_over_0.5_Å": "1 Zn", "bonds_made": "1 Ga–O and 1 Zn–O"}, "saddle": {"its_unstable_mode_moves_most": "H", "hydrogen": [{"nearest_O_Å": 1.221, "next_O_Å": 1.29, "between_those_O_Å": 2.51, "nearest_O's_metals": "Ga at 1.92 Å (4 O), Ga at 2.00 Å (5 O), Zn at 2.38 Å (5 O)", "Bader_charge_e": 0.63}], "atoms_within_3.5_Å_of_the_moving_H_xyz": "H 0.00 0.00 0.00; O 0.85 -0.08 0.87; O -0.92 -0.07 -0.90; O 1.51 0.15 -2.02; Ga -1.43 1.65 -1.30; Ga 0.14 -1.36 2.23; Zn -2.24 -1.35 -0.32; O -1.29 2.28 0.46; O -0.77 -2.49 0.63; Zn 2.63 -0.52 -0.64; Ga 1.75 1.35 1.79; Zn -0.06 -0.83 -2.83; O -0.09 2.58 -2.15; Ga 1.68 2.04 -2.17; O -0.73 -0.14 3.41", "imaginary_wavenumber_cm⁻¹": 1064}, "end": {"hydrogen_is": "a hydroxyl", "hydrogen": [{"nearest_O_Å": 0.986, "next_O_Å": 2.03, "between_those_O_Å": 2.99, "nearest_O's_metals": "Ga at 1.94 Å (4 O), Ga at 2.04 Å (5 O)", "Bader_charge_e": 0.63}]}, "end_over_the_start_eV": {"r²SCAN": 0.21, "HSE06": 0.26, "DD-PBE0": 0.27, "HISS": 0.31, "HSE06, relaxed": 0.26}, "barrier_eV": {"r²SCAN": 0.45, "HSE06": 0.54, "DD-PBE0": 0.59, "HISS": 0.71, "HSE06, relaxed": 0.55}, "barrier's_range_across_methods": {"eV": 0.26, "percent_of_their_mean": 46}, "zero-point_change_eV": -0.17, "rates": {"100 °C": {"prefactor_THz": 1000.0, "log10_of_the_rate_per_second": {"r²SCAN": 8.9, "HSE06": 7.7, "DD-PBE0": 7.0, "HISS": 5.4, "HSE06, relaxed": 7.6}, "range_in_decades": 3.5, "H's_rate_over_D's": 4.8}, "250 °C": {"prefactor_THz": 230.0, "log10_of_the_rate_per_second": {"r²SCAN": 10.0, "HSE06": 9.2, "DD-PBE0": 8.7, "HISS": 7.5, "HSE06, relaxed": 9.1}, "range_in_decades": 2.5, "H's_rate_over_D's": 3.1}, "400 °C": {"prefactor_THz": 110.0, "log10_of_the_rate_per_second": {"r²SCAN": 10.7, "HSE06": 10.0, "DD-PBE0": 9.6, "HISS": 8.7, "HSE06, relaxed": 9.9}, "range_in_decades": 2.0, "H's_rate_over_D's": 2.5}}}, {"hop": "the proton moves to another O", "saddles_on_the_way": 2, "at_the_highest": "H turns on its O", "H_moves_Å": [3.37], "film's_change": {"furthest_move": "O by 0.69 Å", "move_over_0.5_Å": "1 O"}, "saddle": {"its_unstable_mode_moves_most": "H", "hydrogen": [{"nearest_O_Å": 0.961, "next_O_Å": 2.15, "between_those_O_Å": 3.01, "nearest_O's_metals": "Ga at 1.83 Å (4 O), Zn at 1.90 Å (4 O)", "Bader_charge_e": 0.57}], "atoms_within_3.5_Å_of_the_moving_H_xyz": "H 0.00 0.00 0.00; O -0.52 0.52 0.61; Zn 1.30 -0.40 -1.52; O 0.64 -1.97 -0.60; Zn -1.37 -0.85 1.61; Ga -0.46 2.35 0.49; O 2.39 0.66 -0.13; O -0.17 0.43 -2.51; O -2.51 -1.61 0.07; O 0.07 -2.02 2.20; Ga 1.24 -2.80 0.94; O 0.93 3.17 -0.35; Zn 3.15 -0.02 1.48", "imaginary_wavenumber_cm⁻¹": 469}, "end": {"hydrogen_is": "a hydroxyl", "hydrogen": [{"nearest_O_Å": 0.987, "next_O_Å": 1.83, "between_those_O_Å": 2.62, "nearest_O's_metals": "Ga at 1.90 Å (4 O), Zn at 2.01 Å (4 O), Zn at 2.34 Å (5 O)", "Bader_charge_e": 0.62}]}, "end_over_the_start_eV": {"r²SCAN": 0.22, "HSE06": 0.2, "DD-PBE0": 0.2, "HISS": 0.23, "HSE06, relaxed": 0.2}, "barrier_eV": {"r²SCAN": 0.59, "HSE06": 0.55, "DD-PBE0": 0.53, "HISS": 0.45, "HSE06, relaxed": 0.55}, "barrier's_range_across_methods": {"eV": 0.13, "percent_of_their_mean": 25}, "zero-point_change_eV": 0.0, "other_saddles_that_slow_it": [{"over_r²SCAN's_highest_eV": {"r²SCAN": -0.21, "HSE06": -0.2, "DD-PBE0": -0.15, "HISS": -0.01}, "imaginary_wavenumber_cm⁻¹": 878, "zero-point_change_eV": -0.13, "prefactor_THz": {"100 °C": 170.0, "250 °C": 59.0, "400 °C": 34.0}}], "rates": {"100 °C": {"prefactor_THz": 31.0, "log10_of_the_rate_per_second": {"r²SCAN": 5.6, "HSE06": 6.0, "DD-PBE0": 6.4, "HISS": 7.3, "HSE06, relaxed": 6.0}, "range_in_decades": 1.8, "H's_rate_over_D's": 1.6}, "250 °C": {"prefactor_THz": 32.0, "log10_of_the_rate_per_second": {"r²SCAN": 7.9, "HSE06": 8.2, "DD-PBE0": 8.4, "HISS": 9.0, "HSE06, relaxed": 8.2}, "range_in_decades": 1.1, "H's_rate_over_D's": 1.5}, "400 °C": {"prefactor_THz": 34.0, "log10_of_the_rate_per_second": {"r²SCAN": 9.1, "HSE06": 9.4, "DD-PBE0": 9.6, "HISS": 9.9, "HSE06, relaxed": 9.4}, "range_in_decades": 0.7, "H's_rate_over_D's": 1.4}}, "notes": ["Its rates, and H's over D's (in r²SCAN), count the other saddle given too, while the barrier and the prefactor beside them are those of r²SCAN's highest alone. A height over it is from single points at both saddles, as the search left them, with spin tested only at a narrow gap. Relaxed HSE06 takes HSE06's."]}, {"hop": "the proton moves to another O", "saddles_on_the_way": 2, "at_the_highest": "H turns on its O", "H_moves_Å": [3.56], "film's_change": {"furthest_move": "Zn by 0.79 Å", "move_over_0.5_Å": "1 Zn, 1 Ga and 2 O", "bonds_broken": "1 Ga–O and 1 Zn–O", "bonds_made": "1 Zn–O"}, "saddle": {"its_unstable_mode_moves_most": "H", "hydrogen": [{"nearest_O_Å": 0.969, "next_O_Å": 2.21, "between_those_O_Å": 2.86, "nearest_O's_metals": "Ga at 1.84 Å (4 O), Zn at 1.91 Å (4 O)", "Bader_charge_e": 0.58}], "atoms_within_3.5_Å_of_the_moving_H_xyz": "H 0.00 0.00 0.00; O 0.42 -0.07 -0.87; Ga 0.39 1.72 -1.30; Zn 0.03 -1.93 -1.07; O -1.98 0.94 0.32; O 0.60 2.24 0.50; Ga -0.93 1.91 1.52; O -2.14 -1.67 0.98; O 1.14 -2.75 0.30; O 2.89 -0.08 1.18; O -1.41 0.68 2.81; O -1.13 2.32 -2.03; O -1.69 -2.16 -1.82; Ga -2.79 -0.18 1.91; Ga -2.68 1.73 -1.18", "imaginary_wavenumber_cm⁻¹": 452}, "end": {"hydrogen_is": "a hydroxyl", "hydrogen": [{"nearest_O_Å": 0.978, "next_O_Å": 1.76, "between_those_O_Å": 2.69, "nearest_O's_metals": "Ga at 1.90 Å (4 O), Ga at 1.94 Å (4 O)", "Bader_charge_e": 0.63}]}, "end_over_the_start_eV": {"r²SCAN": 0.44, "HSE06": 0.41, "DD-PBE0": 0.39, "HISS": 0.32, "HSE06, relaxed": 0.41}, "barrier_eV": {"r²SCAN": 0.76, "HSE06": 0.72, "DD-PBE0": 0.71, "HISS": 0.7, "HSE06, relaxed": 0.72}, "barrier's_range_across_methods": {"eV": 0.06, "percent_of_their_mean": 8}, "zero-point_change_eV": 0.01, "rates": {"100 °C": {"prefactor_THz": 2.5, "log10_of_the_rate_per_second": {"r²SCAN": 2.1, "HSE06": 2.7, "DD-PBE0": 2.9, "HISS": 2.9, "HSE06, relaxed": 2.6}, "range_in_decades": 0.8, "H's_rate_over_D's": 1.5}, "250 °C": {"prefactor_THz": 2.8, "log10_of_the_rate_per_second": {"r²SCAN": 5.1, "HSE06": 5.5, "DD-PBE0": 5.6, "HISS": 5.7, "HSE06, relaxed": 5.5}, "range_in_decades": 0.6, "H's_rate_over_D's": 1.4}, "400 °C": {"prefactor_THz": 3.0, "log10_of_the_rate_per_second": {"r²SCAN": 6.8, "HSE06": 7.1, "DD-PBE0": 7.2, "HISS": 7.2, "HSE06, relaxed": 7.1}, "range_in_decades": 0.4, "H's_rate_over_D's": 1.4}}}]}, {"charge": "−1", "start": {"hydrogen_is": "H on metal", "hydrogen": [{"nearest_O_Å": 2.501, "its_metals": "Ga at 1.64 Å (4 O), Zn at 1.76 Å (4 O)", "Bader_charge_e": -0.44}]}, "search": "22 relaxations at neighbouring places, 15 NEBs and 21 saddles", "ionising": "It can give electrons to the conduction band, as it becomes a hydroxyl. In r²SCAN the lowest such way found has its top 1.16 eV over the start. That is only an upper bound, and has no rate, since the band lies well over its true edge at this k-point.", "hops": [{"hop": "H moves among the metals", "saddles_on_the_way": 1, "H_moves_Å": [3.08], "film's_change": {"furthest_move": "Ga by 0.45 Å", "bonds_broken": "1 Zn–O", "bonds_made": "1 Ga–O"}, "saddle": {"its_unstable_mode_moves_most": "H", "hydrogen": [{"nearest_O_Å": 2.261, "its_metals": "Ga at 1.62 Å (4 O), Zn at 2.14 Å (3 O)", "Bader_charge_e": -0.43}], "atoms_within_3.5_Å_of_the_moving_H_xyz": "H 0.00 0.00 0.00; Ga -0.02 0.64 1.49; Zn 1.58 1.08 -0.96; O -1.73 -1.29 -0.68; O 0.86 2.07 0.49; Ga -0.23 -1.86 -1.67; O -1.00 -1.12 2.26; O 1.38 -2.20 -0.90; O 1.43 -0.20 2.40; Zn -2.73 0.31 -1.14; O -1.76 1.56 -2.14; Ga -1.99 -2.38 0.78; O 3.23 0.37 -0.09; O 1.02 1.80 -2.64; O -0.95 1.69 2.77; Ga 3.05 -1.38 -0.96", "imaginary_wavenumber_cm⁻¹": 92}, "end": {"hydrogen_is": "H on metal", "hydrogen": [{"nearest_O_Å": 2.35, "its_metals": "Zn at 1.60 Å (3 O), Ga at 1.67 Å (4 O)", "Bader_charge_e": -0.47}]}, "end_over_the_start_eV": {"r²SCAN": 0.19, "HSE06": 0.17, "DD-PBE0": 0.16, "HISS": 0.16, "HSE06, relaxed": 0.16}, "barrier_eV": {"r²SCAN": 0.59, "HSE06": 0.56, "DD-PBE0": 0.55, "HISS": 0.56, "HSE06, relaxed": 0.55}, "barrier's_range_across_methods": {"eV": 0.05, "percent_of_their_mean": 8}, "zero-point_change_eV": -0.02, "rates": {"100 °C": {"prefactor_THz": 2.8, "log10_of_the_rate_per_second": {"r²SCAN": 4.4, "HSE06": 4.9, "DD-PBE0": 5.0, "HISS": 4.9, "HSE06, relaxed": 5.0}, "range_in_decades": 0.6, "H's_rate_over_D's": 1.2}, "250 °C": {"prefactor_THz": 2.6, "log10_of_the_rate_per_second": {"r²SCAN": 6.7, "HSE06": 7.0, "DD-PBE0": 7.1, "HISS": 7.0, "HSE06, relaxed": 7.1}, "range_in_decades": 0.4, "H's_rate_over_D's": 1.1}, "400 °C": {"prefactor_THz": 2.5, "log10_of_the_rate_per_second": {"r²SCAN": 7.9, "HSE06": 8.2, "DD-PBE0": 8.3, "HISS": 8.2, "HSE06, relaxed": 8.3}, "range_in_decades": 0.3, "H's_rate_over_D's": 1.1}}}, {"hop": "from H on metal to a hydroxyl", "saddles_on_the_way": 2, "H_moves_Å": [2.2], "film's_change": {"furthest_move": "O by 0.85 Å", "move_over_0.5_Å": "1 O and 1 Zn", "bonds_broken": "1 Ga–O", "bonds_made": "1 Zn–O"}, "saddle": {"its_unstable_mode_moves_most": "H", "hydrogen": [{"nearest_O_Å": 1.401, "next_O_Å": 2.91, "between_those_O_Å": 3.69, "nearest_O's_metals": "Ga at 1.80 Å (4 O), Zn at 1.91 Å (5 O)", "its_metals": "Ga at 1.68 Å (3 O)", "Bader_charge_e": 0.07}], "atoms_within_3.5_Å_of_the_moving_H_xyz": "H 0.00 0.00 0.00; O 0.92 0.85 -0.62; Ga -0.47 -0.94 1.31; Ga 1.49 1.90 0.72; Zn 2.12 -0.16 -1.72; O 1.22 -1.74 1.99; O -1.23 0.07 2.76; O -1.75 2.44 -0.57; O 1.38 1.28 2.47; O -1.60 -2.54 -0.85; O -1.90 0.15 -2.50; Zn -2.79 -1.10 -1.43; O 0.90 0.38 -3.27; O 3.26 -1.12 -0.36; O -1.16 -2.63 1.97", "imaginary_wavenumber_cm⁻¹": 955}, "end": {"hydrogen_is": "a hydroxyl", "hydrogen": [{"nearest_O_Å": 0.997, "next_O_Å": 2.84, "between_those_O_Å": 3.12, "nearest_O's_metals": "Ga at 1.83 Å (4 O), Zn at 1.99 Å (5 O)", "Bader_charge_e": 0.53}], "trapped_electrons": {"of_the_highest_filled_level": "Ga with 3 O has 30% (and gains 0.92 e)"}}, "end_over_the_start_eV": {"r²SCAN": 0.58, "HSE06": 0.64, "DD-PBE0": 0.7, "HISS": 0.86, "HSE06, relaxed": 0.61}, "barrier_eV": {"r²SCAN": 0.95, "HSE06": 1.03, "DD-PBE0": 1.08, "HISS": 1.2, "HSE06, relaxed": 1.03}, "barrier's_range_across_methods": {"eV": 0.25, "percent_of_their_mean": 24}, "zero-point_change_eV": -0.07, "rates": {"100 °C": {"prefactor_THz": 71.0, "log10_of_the_rate_per_second": {"HSE06": -0.1, "DD-PBE0": -0.7, "HISS": -2.4, "HSE06, relaxed": -0.1}, "range_in_decades": 2.3, "H's_rate_over_D's": 2.8}, "250 °C": {"prefactor_THz": 32.0, "log10_of_the_rate_per_second": {"HSE06": 3.6, "DD-PBE0": 3.1, "HISS": 1.9, "HSE06, relaxed": 3.6}, "range_in_decades": 1.7, "H's_rate_over_D's": 2.0}, "400 °C": {"prefactor_THz": 23.0, "log10_of_the_rate_per_second": {"HSE06": 5.6, "DD-PBE0": 5.3, "HISS": 4.4, "HSE06, relaxed": 5.6}, "range_in_decades": 1.3, "H's_rate_over_D's": 1.7}}, "notes": ["At the saddle, in r²SCAN, the highest filled level lies over the conduction edge or within 0.3 eV of it, so in a larger cell the band may take its electrons.", "At the end, in r²SCAN and HSE06, the highest filled level lies over the conduction edge or within 0.3 eV of it, so in a larger cell the band may take its electrons."]}]}], "note_on_the_runs": "A run of rough relaxations has up to four, with the time of all and the steps of the longest.", "run_times": ["rough r²SCAN relaxations of a search, in our DFT code, 10 runs (169 atoms): 163 to 703 s each on 8 vCPUs (AMD EPYC, Intel Xeon).", "rough r²SCAN bands, with their saddles and descents, in our DFT code, 47 runs (169 atoms): 195 to 2,755 s each on 8 vCPUs (AMD EPYC, Intel Xeon).", "r²SCAN saddle search and single point, in our DFT code, 6 runs (169 atoms): 218 to 505 s each on 8 vCPUs (AMD EPYC).", "single points in HSE06, DD-PBE0, HISS, with the search for lower states, in our DFT code, 10 runs (169 atoms): 37 to 113 s each on one H200.", "HSE06 saddle search and single point, in our DFT code, 5 runs (169 atoms): 27 to 34 s each on one H200.", "r²SCAN relaxation and single point, in our DFT code, 5 runs (169 atoms): 211 to 306 s each on 8 vCPUs (AMD EPYC).", "HSE06 relaxation and single point, in our DFT code, 5 runs (169 atoms): 22 to 35 s each on one H200.", "the whole cell's rough r²SCAN force constants, by finite differences, in our DFT code, 7 runs (169 atoms): 159 to 218 s each on one H200.", "the whole cell's rough r²SCAN force constants, by finite differences, in our DFT code, 2 runs (169 atoms): 173 to 226 s each on one H100.", "single points in r²SCAN, HSE06, DD-PBE0, HISS, with the search for lower states, in our DFT code, 4 runs (169 atoms): 41 to 54 s each on one H100."]}